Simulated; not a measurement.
{"material": "amorphous SiO₂/largely crystalline HfO₂ with an oxide layer of 75% Ti and 25% Sn", "family": "dipole layers between amorphous silica and largely crystalline hafnia", "design": {"dopant": "Sn", "codopant": "Ti", "share": 75}, "added_cations_1e14_per_cm2": {"Sn": 1.81, "Ti": 5.44}, "method": "Learned potentials made this structure. NEP89 quenched the two films, and PET-MAD relaxed them, and then, with every mass set to 25 u, melted the middle of the stack at 5000 K, held it at 3200 K for 4.5 ps, cooled it to 1400 K in 9 ps and then to 100 K, and relaxed it. r²SCAN at 500 eV (PAW, Γ point, dipole correction) then relaxed it for up to 12 steps, towards 0.12 eV/Å. Atoms tagged 0 stayed where the potentials put them, and those tagged 2 moved as one body. The undoped stacks' and crystalline oxides' values were calculated beforehand in the DFT code, with the same PAW files. A threshold shift is the vacuum step of a blank, which is the same stack with a layer of HfO₂, less this stack's.", "check_against_measurements": "This method missed its check: for six elements, differences between mean shifts were 0.32 V off, where 0.25 was allowed and predicting no change gives 0.44. That supports a large change's direction, and not its size. The other quantities are unchecked. No measured shift was compared for Sn. Measured with Ti alone, in other stacks: about +0.25 V for 1 nm of its oxide (Maeng et al., Applied Physics Letters 96, 082905, 2010).", "limits": "There is no silicon channel, gate metal or fixed charge, and the layer was put at the interface by hand. The potentials have no explicit long-range electrostatics. PET-MAD's energies favour large dipoles more than r²SCAN's do, so it probably exaggerates differences between layers. The slab's free faces can set its gap. The melt's height is fixed by an assumed volume for each oxide, which the added thickness mostly repeats.", "note": "This is one small glass. Its step scatters from glass to glass by 0.6 to 1.2 V, depending on the layer, so only the mean of many is a prediction. A state's shares are as the DFT code divides it among the atoms, and another division would give other shares.", "zero_of_the_shifts": "The blank only adds HfO₂ to HfO₂, which should shift nothing, yet its vacuum step lies 0.26 ± 0.05 V from that of the stack with no layer, for an unknown cause. So the zero of these shifts is unsure by about that much, and those from the blank were mostly more negative than the measured ones. This layer's mean shift is negative from the blank and positive from the stack with no layer, so the calculation doesn't show which way it moves a threshold.", "threshold_shift_of_all_cells_V": {"mean": -0.15, "standard_error": 0.065, "cells": 123, "mean_from_the_stack_with_no_layer": 0.126}, "r2SCAN": {"vacuum_step_hafnia_less_silica_eV": -1.476, "slab_gap_eV": 3.227, "highest_filled_state_shares": {"O": 0.96, "Si": 0.03, "Hf": 0.0, "Ti": 0.01, "Sn": 0.01}, "lowest_empty_state_shares": {"O": 0.24, "Si": 0.0, "Hf": 0.1, "Ti": 0.66, "Sn": 0.0}, "threshold_shift_V": 1.022, "largest_force_left_eV_per_angstrom": 0.118, "dopants": {"Sn": {"effective_coordination_number": 5.34, "oxygen_bond_angstrom": 2.045, "share_of_its_oxygens_on_Si": 0.6, "share_of_its_oxygens_on_Hf": 0.5}, "Ti": {"effective_coordination_number": 4.53, "oxygen_bond_angstrom": 1.885, "share_of_its_oxygens_on_Si": 0.26, "share_of_its_oxygens_on_Hf": 0.7}}, "Si_O_Si_bridges": 41, "oxygens_on_one_Si": 14, "O_O_bonds": 0}, "structure_from_the_learned_potentials": {"cell_angstrom": [10.5, 10.5, 29.0], "elements": "O O Si Si Si O O O Si O O Si O O Si O Si O Si Si O O O O O Si O Si O O O O Si O Si Si O O Si O O O O Si O O O O O O Si O O Si O O O O O O Si O Si O Si Si O O O Si Si O O O O O O O Hf O O Hf O Hf O Hf Hf O Hf O Hf Hf O O Hf O O O Hf O O O O O O Hf O O Hf O O Hf O O Hf O Hf O Hf O Hf Hf Hf O Hf O Hf O O O Hf O O O O O O O O O Hf O O Hf Ti O O O O O O Ti Sn Ti O O O Ti O Sn O O Ti Ti O O O O", "tags": "111000111001100110111010000111100000001000100111101011110011111010111000221111211121221112211211222122211221112111112111122122111212121122111112111111111111111111111111", "positions_angstrom": [[4.735, 8.546, 10.29], [8.136, 2.148, 10.572], [2.574, 5.585, 12.842], [5.177, 0.056, 6.838], [10.236, 8.836, 7.223], [8.065, 0.122, 8.537], [4.014, 1.718, 12.427], [1.169, 0.538, 10.619], [6.151, 3.252, 14.573], [1.141, 4.42, 7.617], [4.697, 5.555, 5.657], [3.704, 2.967, 11.411], [8.498, 4.748, 17.898], [2.021, 5.082, 5.252], [1.091, 3.98, 6.051], [3.218, 6.66, 11.81], [3.995, 1.042, 13.922], [6.965, 6.523, 6.8], [7.897, 0.566, 10.142], [4.853, 4.836, 9.536], [1.019, 6.561, 9.105], [5.476, 10.496, 8.4], [7.888, 6.912, 9.096], [4.266, 1.364, 6.438], [8.49, 2.088, 6.808], [3.159, 6.142, 5.783], [2.283, 10.496, 5.467], [5.085, 10.078, 9.903], [5.002, 3.521, 10.53], [2.609, 2.579, 10.264], [5.33, 6.11, 10.45], [9.384, 10.019, 6.427], [2.674, 8.983, 5.981], [4.204, 9.258, 6.558], [2.622, 1.268, 6.451], [8.585, 3.684, 6.464], [8.774, 4.814, 7.644], [2.877, 6.382, 7.37], [2.36, 1.102, 9.655], [6.706, 0.15, 6.231], [2.934, 7.616, 5.099], [1.292, 8.655, 6.812], [9.368, 4.009, 12.919], [8.154, 0.487, 6.958], [1.854, 2.555, 5.872], [8.931, 10.169, 10.973], [3.224, 4.93, 9.389], [7.193, 2.656, 15.712], [7.941, 5.21, 11.056], [9.471, 7.399, 7.031], [4.721, 8.574, 14.253], [7.084, 4.106, 5.873], [9.712, 7.342, 10.796], [8.157, 6.772, 10.667], [6.377, 0.161, 10.683], [4.922, 10.212, 14.138], [10.009, 3.853, 5.618], [5.543, 4.683, 8.02], [2.589, 9.945, 12.753], [1.498, 8.535, 10.698], [0.352, 7.91, 9.764], [5.06, 7.914, 12.816], [1.39, 9.814, 11.672], [2.164, 1.002, 8.01], [4.638, 7.326, 11.351], [2.068, 5.464, 8.433], [3.124, 4.118, 12.391], [3.664, 0.287, 10.11], [7.358, 7.824, 11.579], [8.352, 6.4, 7.663], [6.032, 5.204, 6.547], [10.206, 9.215, 8.804], [9.417, 3.31, 22.257], [1.911, 10.17, 21.638], [8.531, 5.283, 15.225], [3.817, 10.185, 17.994], [5.91, 1.494, 17.708], [2.421, 5.24, 19.825], [3.354, 8.57, 22.086], [8.152, 2.038, 18.602], [7.417, 4.587, 20.157], [6.903, 6.284, 15.846], [9.996, 8.654, 23.901], [5.844, 3.596, 20.983], [1.942, 1.575, 23.563], [3.123, 1.534, 21.9], [6.9, 3.329, 17.778], [4.824, 5.504, 20.933], [10.047, 4.673, 16.688], [4.171, 3.352, 22.052], [8.728, 1.391, 22.052], [0.626, 0.07, 19.756], [8.083, 7.393, 17.171], [6.852, 4.726, 22.797], [5.909, 10.402, 21.146], [1.74, 3.409, 15.149], [9.808, 7.004, 22.016], [7.254, 7.717, 23.828], [5.979, 6.59, 22.876], [0.204, 0.608, 15.275], [9.922, 10.145, 21.761], [1.546, 3.526, 21.763], [2.023, 8.622, 23.716], [6.948, 1.952, 21.389], [3.344, 8.485, 20.118], [0.668, 6.896, 23.476], [1.765, 6.786, 21.778], [10.052, 1.745, 20.394], [7.526, 6.345, 19.088], [0.505, 5.846, 15.313], [1.934, 5.001, 23.786], [4.044, 1.561, 18.453], [10.193, 4.977, 20.393], [9.124, 7.313, 13.593], [9.836, 8.38, 17.69], [0.854, 8.629, 19.221], [8.762, 5.214, 22.018], [8.219, 10.468, 13.776], [0.719, 3.295, 19.853], [4.703, 2.406, 14.725], [0.749, 6.65, 19.841], [3.065, 5.146, 22.077], [0.554, 3.358, 23.457], [3.22, 5.105, 16.954], [8.424, 8.513, 22.423], [9.938, 1.393, 23.745], [8.741, 1.121, 15.223], [0.782, 3.526, 17.904], [3.166, 8.335, 14.891], [7.421, 10.307, 22.421], [4.249, 5.62, 18.759], [9.958, 5.184, 23.798], [3.442, 7.371, 17.738], [5.438, 8.362, 21.639], [3.081, 2.514, 17.0], [9.218, 9.985, 18.892], [3.984, 6.737, 23.138], [4.35, 10.494, 22.324], [5.657, 4.705, 15.066], [7.501, 6.902, 21.336], [2.194, 6.802, 16.102], [4.735, 1.468, 20.394], [9.284, 7.262, 19.367], [0.73, 10.243, 23.351], [3.336, 3.853, 15.582], [5.641, 7.187, 19.049], [6.148, 5.382, 17.529], [8.143, 10.362, 16.602], [0.979, 5.785, 12.761], [5.751, 7.812, 15.267], [0.824, 8.501, 16.094], [7.575, 0.368, 18.247], [8.716, 9.001, 12.535], [8.055, 3.553, 11.814], [0.98, 0.802, 17.875], [2.218, 1.721, 19.979], [0.623, 6.424, 17.758], [9.91, 5.714, 13.74], [3.026, 5.671, 14.449], [1.534, 9.718, 14.562], [6.317, 9.813, 19.264], [6.764, 3.112, 13.104], [1.145, 1.959, 16.458], [4.403, 8.635, 18.706], [0.231, 9.516, 12.854], [9.865, 2.745, 16.042], [2.689, 0.862, 14.906], [5.091, 3.633, 18.977]]}, "structure_after_r2SCAN": {"cell_angstrom": [10.5, 10.5, 29.0], "elements": "O O Si Si Si O O O Si O O Si O O Si O Si O Si Si O O O O O Si O Si O O O O Si O Si Si O O Si O O O O Si O O O O O O Si O O Si O O O O O O Si O Si O Si Si O O O Si Si O O O O O O O Hf O O Hf O Hf O Hf Hf O Hf O Hf Hf O O Hf O O O Hf O O O O O O Hf O O Hf O O Hf O O Hf O Hf O Hf O Hf Hf Hf O Hf O Hf O O O Hf O O O O O O O O O Hf O O Hf Ti O O O O O O Ti Sn Ti O O O Ti O Sn O O Ti Ti O O O O", "tags": "111000111001100110111010000111100000001000100111101011110011111010111000221111211121221112211211222122211221112111112111122122111212121122111112111111111111111111111111", "positions_angstrom": [[4.875, 8.591, 10.227], [8.349, 2.163, 10.396], [2.719, 5.669, 12.662], [5.177, 0.056, 6.838], [10.236, 8.836, 7.223], [8.065, 0.122, 8.537], [4.15, 1.777, 12.317], [1.18, 0.546, 10.588], [6.569, 3.37, 14.289], [1.141, 4.42, 7.617], [4.697, 5.555, 5.657], [3.771, 2.999, 11.312], [9.08, 4.865, 17.645], [2.021, 5.082, 5.252], [1.091, 3.98, 6.051], [3.321, 6.751, 11.631], [4.349, 1.171, 13.803], [6.965, 6.523, 6.8], [7.964, 0.584, 10.118], [4.876, 4.863, 9.507], [0.979, 6.528, 9.082], [5.476, 10.496, 8.4], [7.944, 6.945, 9.094], [4.266, 1.364, 6.438], [8.49, 2.088, 6.808], [3.159, 6.142, 5.783], [2.283, 10.496, 5.467], [5.143, 10.148, 9.913], [5.055, 3.52, 10.428], [2.626, 2.596, 10.227], [5.443, 6.118, 10.388], [9.384, 10.019, 6.427], [2.674, 8.983, 5.981], [4.204, 9.258, 6.558], [2.622, 1.268, 6.451], [8.585, 3.684, 6.464], [8.774, 4.814, 7.644], [2.877, 6.382, 7.37], [2.382, 1.108, 9.642], [6.706, 0.15, 6.231], [2.934, 7.616, 5.099], [1.292, 8.655, 6.812], [9.731, 3.967, 12.734], [8.154, 0.487, 6.958], [1.854, 2.555, 5.872], [8.975, 10.177, 10.958], [3.241, 4.969, 9.395], [7.607, 2.762, 15.417], [8.124, 5.272, 11.074], [9.471, 7.399, 7.031], [5.036, 8.682, 14.113], [7.084, 4.106, 5.873], [9.789, 7.399, 10.828], [8.238, 6.825, 10.654], [6.424, 0.283, 10.675], [5.229, 10.31, 13.894], [10.009, 3.853, 5.618], [5.543, 4.683, 8.02], [2.705, 9.932, 12.577], [1.608, 8.548, 10.542], [0.393, 7.915, 9.72], [5.204, 7.898, 12.725], [1.451, 9.774, 11.569], [2.164, 1.002, 8.01], [4.775, 7.364, 11.256], [2.068, 5.464, 8.433], [3.243, 4.178, 12.277], [3.69, 0.304, 10.108], [7.436, 7.871, 11.552], [8.352, 6.4, 7.663], [6.032, 5.204, 6.547], [10.206, 9.215, 8.804], [9.968, 3.423, 21.895], [2.463, 10.284, 21.276], [8.973, 5.118, 15.013], [4.416, 10.316, 17.548], [6.489, 1.621, 17.448], [2.979, 5.349, 19.49], [3.905, 8.684, 21.725], [8.778, 2.177, 18.155], [7.924, 4.693, 19.772], [7.474, 6.499, 15.345], [10.547, 8.768, 23.54], [6.398, 3.711, 20.639], [2.493, 1.689, 23.201], [3.674, 1.647, 21.538], [7.446, 3.495, 17.466], [5.382, 5.631, 20.591], [10.569, 4.722, 16.413], [4.722, 3.466, 21.691], [9.28, 1.505, 21.69], [1.181, 0.167, 19.449], [8.57, 7.485, 16.793], [7.404, 4.84, 22.435], [6.452, 10.507, 20.791], [2.118, 3.553, 14.927], [10.359, 7.118, 21.654], [7.806, 7.83, 23.466], [6.53, 6.704, 22.514], [0.583, 0.726, 14.911], [10.474, 10.259, 21.4], [2.098, 3.64, 21.401], [2.574, 8.735, 23.355], [7.52, 2.049, 20.946], [3.901, 8.734, 19.751], [1.22, 7.01, 23.115], [2.317, 6.899, 21.416], [10.612, 1.861, 20.056], [8.043, 6.454, 18.686], [0.796, 6.011, 15.013], [2.486, 5.115, 23.424], [4.582, 1.668, 18.116], [10.732, 5.101, 20.045], [8.923, 7.261, 13.702], [10.192, 8.64, 17.395], [1.341, 8.744, 18.846], [9.313, 5.327, 21.656], [8.429, 10.55, 13.688], [1.26, 3.414, 19.52], [5.115, 2.531, 14.499], [1.27, 6.772, 19.461], [3.617, 5.26, 21.716], [1.105, 3.472, 23.095], [3.744, 5.228, 16.64], [8.976, 8.627, 22.061], [10.489, 1.507, 23.383], [9.136, 1.216, 15.031], [1.32, 3.542, 17.575], [3.514, 8.484, 14.787], [7.973, 10.42, 22.059], [4.793, 5.726, 18.408], [10.51, 5.298, 23.436], [3.88, 7.472, 17.467], [5.99, 8.475, 21.278], [3.604, 2.642, 16.691], [9.687, 10.136, 18.75], [4.535, 6.851, 22.776], [4.901, 10.608, 21.963], [6.143, 4.877, 14.636], [8.053, 7.01, 20.978], [2.576, 6.892, 15.887], [5.267, 1.564, 20.045], [9.789, 7.387, 18.985], [1.281, 10.357, 22.989], [3.75, 3.97, 15.306], [6.144, 7.302, 18.664], [6.726, 5.489, 17.118], [8.808, 10.325, 16.422], [1.123, 5.861, 12.533], [6.14, 8.007, 15.089], [1.162, 8.587, 15.873], [8.121, 0.52, 17.988], [8.819, 9.003, 12.52], [8.407, 3.556, 11.623], [1.464, 0.819, 17.523], [2.765, 1.826, 19.605], [1.194, 6.391, 17.455], [10.094, 5.722, 13.558], [3.287, 5.825, 14.207], [1.861, 9.782, 14.389], [6.861, 9.915, 18.932], [7.106, 3.058, 12.821], [1.603, 2.019, 16.14], [4.918, 8.753, 18.301], [0.358, 9.357, 12.763], [10.318, 2.787, 15.792], [3.055, 0.944, 14.778], [5.615, 3.75, 18.639]]}, "run_times": ["melt and quench of 2 cells with the learned potential PET-MAD, 64 runs (168 atoms): 2,200 to 5,316 s each on 4 vCPUs (AMD EPYC, Intel Xeon).", "r²SCAN relaxation, 128 runs (168 atoms): 105 to 1,274 s each on 16 vCPUs (AMD EPYC, Intel Xeon).", "HSE06 single point, 4 runs (168 atoms): 670 to 1,073 s each on 16 vCPUs (AMD EPYC, Intel Xeon)."]}